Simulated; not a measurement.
{"material": "amorphous Ga₀.₇La₀.₃O₁.₅ on Si", "family": "amorphous insulators on silicon, germanium and other cubic channels", "design": {"channel": "Si", "host": "Ga", "guest": "La", "share": 0.3, "nitrogen": 0}, "what": "one cell of amorphous Ga₀.₇La₀.₃O₁.₅", "formula": "Ga31La13O66", "method": "Quenched from the melt with the learned potential PET-MAD, which also gave the vibrations, and relaxed with its cell in r²SCAN (our DFT code). The gap with vibrations is from one snapshot, so its difference from the gap at rest is noisy. A gap is at Γ. It passes over one filled level for every 20 anions, and up to as many empty ones that are spread over fewer than ten atoms. The optical permittivity is from r²SCAN in VASP.", "check_against_measurements": {"summary": "This method failed its check, against internal photoemission from one group on 12 channels and photoemission from seven groups on silicon. Between channels, a change in the insulator's conduction edge over the channel's valence edge was 0.68 eV off (root mean square), where 0.5 was allowed and predicting no change gives 0.70. A change of insulator was 0.69 eV off for electrons, against 0.64, and 0.87 for holes, against 0.92. Without silica, both were about twice as far off as predicting no change. Against internal photoemission, the conduction edges of insulators other than silica lay 0.5 eV too low on silicon, on average, and 0.5 eV too high on germanium. Barriers for holes were 0.7 eV too high on average, and Al₂O₃'s and HfO₂'s on silicon 0.9 to 2.3 eV too high. Nine of the alloy channels weren't compared, SiGe among them. The channel's gap, which the barrier for electrons subtracts, is unchecked, as are the density, the permittivity and the bonds.", "properties": {}}, "caveats": ["By our own rule, a cell is partly crystallised if its cations' strongest Bragg peak is over half a perfect crystal's. Glassy ones have 0.15 to 0.4 of it, and some lie between.", "The hybrid's gaps of these glasses can miss those of real films by about 2 eV either way. Silica's is 9.9 eV against a measured 8.9 (Afanas'ev and Stesmans, 2000)."], "quench_ps": 13.8, "partly_crystallised": false, "density_g_cm3": 5.379, "optical_permittivity_zz": 3.593, "gap_ev": {"r2scan": 3.258, "hse06": 4.319, "dielectric_dependent_pbe0": 5.325, "dielectric_dependent_pbe0_with_vibrations": 5.123}, "cations": {"Ga": {"anions_around": 4.226, "median_bond_angstrom": 1.865}, "La": {"anions_around": 7.308, "median_bond_angstrom": 2.562}}, "largest_force_left_ev_angstrom": 0.036, "structure_from_learned_potential": {"lattice_angstrom": [[11.587, 0.0, 0.0], [0.0, 11.587, 0.0], [0.0, 0.0, 11.587]], "sites_fractional": [["La", 0.3671, 0.7747, 0.6514], ["O", 0.8632, 0.2035, 0.0318], ["O", 0.4279, 0.0759, 0.3277], ["Ga", 0.7298, 0.7155, 0.8735], ["Ga", 0.8844, 0.4085, 0.7176], ["La", 0.2447, 0.8204, 0.0636], ["O", 0.7799, 0.7506, 0.7281], ["Ga", 0.3253, 0.5455, 0.071], ["Ga", 0.3965, 0.93, 0.3738], ["O", 0.6768, 0.2387, 0.4552], ["Ga", 0.5966, 0.465, 0.9982], ["O", 0.9623, 0.3041, 0.6271], ["La", 0.5007, 0.2631, 0.3575], ["Ga", 0.8669, 0.9357, 0.3191], ["Ga", 0.4979, 0.6053, 0.4303], ["Ga", 0.7823, 0.2843, 0.3419], ["O", 0.4062, 0.869, 0.2272], ["La", 0.2736, 0.0272, 0.8393], ["Ga", 0.0422, 0.3336, 0.9373], ["O", 0.6517, 0.506, 0.1349], ["O", 0.1675, 0.2685, 0.0154], ["O", 0.4907, 0.9005, 0.5023], ["O", 0.8157, 0.6346, 0.5135], ["Ga", 0.0762, 0.4892, 0.197], ["O", 0.4327, 0.4569, 0.9964], ["O", 0.3895, 0.2524, 0.17], ["Ga", 0.8951, 0.6818, 0.6517], ["O", 0.208, 0.6255, 0.9968], ["O", 0.748, 0.4161, 0.6454], ["O", 0.2017, 0.6613, 0.7188], ["O", 0.6465, 0.5761, 0.8798], ["O", 0.0133, 0.465, 0.0501], ["O", 0.9708, 0.5422, 0.6768], ["La", 0.7963, 0.1482, 0.5745], ["La", 0.684, 0.8254, 0.5386], ["Ga", 0.5318, 0.5721, 0.7592], ["O", 0.6247, 0.8333, 0.8859], ["O", 0.4437, 0.6916, 0.821], ["O", 0.8194, 0.7622, 0.9986], ["O", 0.6475, 0.0174, 0.6409], ["Ga", 0.7773, 0.2751, 0.9176], ["O", 0.3944, 0.6289, 0.3055], ["O", 0.5918, 0.7203, 0.3606], ["O", 0.4364, 0.1388, 0.9078], ["La", 0.7482, 0.6002, 0.2588], ["Ga", 0.7265, 0.8571, 0.0961], ["O", 0.4127, 0.9029, 0.9652], ["O", 0.2363, 0.2082, 0.7044], ["La", 0.4315, 0.0627, 0.1168], ["O", 0.2713, 0.8436, 0.4376], ["Ga", 0.9665, 0.8267, 0.9564], ["O", 0.6726, 0.0095, 0.0712], ["O", 0.7809, 0.1571, 0.8015], ["Ga", 0.239, 0.2892, 0.1587], ["O", 0.909, 0.9741, 0.9276], ["O", 0.4317, 0.1673, 0.55], ["Ga", 0.11, 0.7863, 0.7584], ["O", 0.9991, 0.6894, 0.8671], ["O", 0.409, 0.681, 0.0794], ["O", 0.3295, 0.3484, 0.4466], ["O", 0.8152, 0.9596, 0.4664], ["O", 0.9867, 0.0646, 0.6683], ["O", 0.0078, 0.8634, 0.3523], ["Ga", 0.4903, 0.733, 0.2175], ["O", 0.0287, 0.8486, 0.103], ["O", 0.2386, 0.0287, 0.0537], ["O", 0.1809, 0.7248, 0.2281], ["O", 0.9753, 0.6063, 0.2519], ["O", 0.0674, 0.3842, 0.3185], ["Ga", 0.0768, 0.2058, 0.6755], ["Ga", 0.6917, 0.5232, 0.5489], ["Ga", 0.1335, 0.5229, 0.7088], ["Ga", 0.2863, 0.2328, 0.5505], ["O", 0.4603, 0.4366, 0.7403], ["O", 0.5913, 0.6347, 0.6175], ["Ga", 0.4951, 0.7653, 0.9586], ["La", 0.5993, 0.0253, 0.8516], ["O", 0.9132, 0.2036, 0.3978], ["Ga", 0.0259, 0.7582, 0.235], ["O", 0.0059, 0.7906, 0.6329], ["Ga", 0.494, 0.0333, 0.5969], ["O", 0.2344, 0.4559, 0.1717], ["O", 0.125, 0.448, 0.8478], ["O", 0.1431, 0.1802, 0.2364], ["Ga", 0.9229, 0.0819, 0.8183], ["La", 0.374, 0.3234, 0.8597], ["O", 0.1418, 0.171, 0.4983], ["Ga", 0.2583, 0.7002, 0.3606], ["O", 0.166, 0.5884, 0.4265], ["O", 0.2088, 0.8986, 0.6781], ["La", 0.9829, 0.4914, 0.4596], ["O", 0.5984, 0.484, 0.4246], ["O", 0.6006, 0.7614, 0.1031], ["O", 0.0414, 0.1896, 0.8473], ["O", 0.1715, 0.423, 0.5972], ["Ga", 0.7685, 0.1238, 0.1347], ["O", 0.123, 0.8759, 0.8902], ["O", 0.3751, 0.6032, 0.5317], ["O", 0.6903, 0.2246, 0.2254], ["Ga", 0.0727, 0.5719, 0.9453], ["Ga", 0.2721, 0.488, 0.4931], ["Ga", 0.0652, 0.2294, 0.3634], ["O", 0.8235, 0.4351, 0.3542], ["O", 0.8918, 0.3798, 0.8716], ["O", 0.7972, 0.8188, 0.2361], ["La", 0.0474, 0.0805, 0.0798], ["O", 0.6314, 0.3227, 0.9366], ["O", 0.8872, 0.0475, 0.2101], ["O", 0.4341, 0.968, 0.7289], ["La", 0.0877, 0.9414, 0.5223]]}, "structure_after_r2scan": {"lattice_angstrom": [[11.629, -0.117, -0.109], [-0.117, 11.426, 0.212], [-0.109, 0.212, 11.676]], "sites_fractional": [["La", 0.3622, 0.7756, 0.6517], ["O", 0.8758, 0.2091, 0.0281], ["O", 0.4393, 0.076, 0.3232], ["Ga", 0.7319, 0.7152, 0.875], ["Ga", 0.8843, 0.4034, 0.7131], ["La", 0.2484, 0.8185, 0.068], ["O", 0.7776, 0.7467, 0.7279], ["Ga", 0.3279, 0.5423, 0.0684], ["Ga", 0.3966, 0.9301, 0.3711], ["O", 0.673, 0.2329, 0.4462], ["Ga", 0.5946, 0.457, 0.0], ["O", 0.9632, 0.3061, 0.6224], ["La", 0.4957, 0.2706, 0.3581], ["Ga", 0.8686, 0.9345, 0.3187], ["Ga", 0.4971, 0.6074, 0.437], ["Ga", 0.78, 0.2832, 0.3366], ["O", 0.4052, 0.8703, 0.2256], ["La", 0.277, 0.0238, 0.8373], ["Ga", 0.0354, 0.3324, 0.9421], ["O", 0.6419, 0.5018, 0.1374], ["O", 0.16, 0.267, 0.0223], ["O", 0.4887, 0.8965, 0.503], ["O", 0.8137, 0.6329, 0.5152], ["Ga", 0.0768, 0.4955, 0.1972], ["O", 0.4306, 0.4541, 0.993], ["O", 0.3862, 0.2564, 0.1718], ["Ga", 0.8918, 0.6802, 0.6533], ["O", 0.2129, 0.6276, 0.9926], ["O", 0.7476, 0.4021, 0.6397], ["O", 0.199, 0.6633, 0.7237], ["O", 0.6486, 0.5717, 0.8809], ["O", 0.0133, 0.4666, 0.0519], ["O", 0.9708, 0.541, 0.6748], ["La", 0.7954, 0.1507, 0.5729], ["La", 0.6837, 0.8242, 0.5368], ["Ga", 0.5363, 0.5725, 0.7586], ["O", 0.6323, 0.8368, 0.8927], ["O", 0.4537, 0.6949, 0.8179], ["O", 0.8224, 0.7579, 0.0008], ["O", 0.648, 0.0169, 0.6395], ["Ga", 0.7796, 0.2765, 0.9156], ["O", 0.3922, 0.6335, 0.3123], ["O", 0.5942, 0.7217, 0.3614], ["O", 0.4327, 0.146, 0.9028], ["La", 0.7437, 0.6026, 0.2524], ["Ga", 0.7311, 0.8593, 0.0887], ["O", 0.4167, 0.9031, 0.9638], ["O", 0.2368, 0.1999, 0.7027], ["La", 0.4357, 0.0711, 0.1149], ["O", 0.2682, 0.8465, 0.4334], ["Ga", 0.9698, 0.825, 0.957], ["O", 0.6805, 0.0145, 0.0649], ["O", 0.7815, 0.1596, 0.8018], ["Ga", 0.2354, 0.2899, 0.1626], ["O", 0.9137, 0.9742, 0.93], ["O", 0.4267, 0.162, 0.5416], ["Ga", 0.1075, 0.7878, 0.7598], ["O", 0.9971, 0.6898, 0.8667], ["O", 0.4127, 0.679, 0.0817], ["O", 0.3262, 0.3517, 0.4502], ["O", 0.8191, 0.9567, 0.4639], ["O", 0.9833, 0.0651, 0.6702], ["O", 0.0104, 0.8627, 0.3512], ["Ga", 0.4912, 0.7352, 0.2197], ["O", 0.0341, 0.8485, 0.102], ["O", 0.2443, 0.0277, 0.0557], ["O", 0.1757, 0.7133, 0.2287], ["O", 0.9694, 0.6048, 0.2514], ["O", 0.0652, 0.3876, 0.3194], ["Ga", 0.077, 0.207, 0.6746], ["Ga", 0.691, 0.5157, 0.5456], ["Ga", 0.1306, 0.5223, 0.7115], ["Ga", 0.2848, 0.2285, 0.5505], ["O", 0.4582, 0.4376, 0.7416], ["O", 0.5935, 0.6279, 0.613], ["Ga", 0.4989, 0.7652, 0.9599], ["La", 0.596, 0.032, 0.8501], ["O", 0.9104, 0.2059, 0.3987], ["Ga", 0.0234, 0.7584, 0.236], ["O", 0.0024, 0.7925, 0.6348], ["Ga", 0.4956, 0.0304, 0.5928], ["O", 0.2334, 0.4567, 0.1717], ["O", 0.1257, 0.4475, 0.8533], ["O", 0.1421, 0.1779, 0.2432], ["Ga", 0.9236, 0.0844, 0.8183], ["La", 0.3553, 0.3303, 0.8552], ["O", 0.1377, 0.1712, 0.4995], ["Ga", 0.2561, 0.7005, 0.3628], ["O", 0.163, 0.5899, 0.437], ["O", 0.2067, 0.9012, 0.6755], ["La", 0.9782, 0.4912, 0.4577], ["O", 0.5897, 0.4805, 0.427], ["O", 0.6034, 0.7637, 0.1083], ["O", 0.0425, 0.1949, 0.8441], ["O", 0.1791, 0.4193, 0.6124], ["Ga", 0.777, 0.1282, 0.1313], ["O", 0.126, 0.8748, 0.8905], ["O", 0.3744, 0.6068, 0.5359], ["O", 0.6966, 0.2264, 0.2156], ["Ga", 0.0759, 0.572, 0.9446], ["Ga", 0.271, 0.488, 0.5025], ["Ga", 0.0616, 0.23, 0.3625], ["O", 0.815, 0.4373, 0.3581], ["O", 0.8918, 0.3848, 0.8675], ["O", 0.8034, 0.8193, 0.2305], ["La", 0.0529, 0.0769, 0.0813], ["O", 0.636, 0.3151, 0.9457], ["O", 0.8937, 0.0514, 0.2112], ["O", 0.4356, 0.9678, 0.7273], ["La", 0.083, 0.9444, 0.5211]]}, "run_times": ["r²SCAN and HSE06 on the channel's crystal in our DFT code (8 atoms): 26 s on 16 vCPUs (Intel Xeon).", "melt, quench and vibrations of the glass with PET-MAD, 6 runs (110 atoms): 2,266 to 2,457 s each on 4 vCPUs (AMD EPYC).", "r²SCAN relaxation of the glass in our DFT code, 6 runs (110 atoms): 172 to 294 s each on 16 vCPUs (AMD EPYC, Intel Xeon).", "levels of the glass in our DFT code, once with HSE06 and twice with dielectric-dependent PBE0, 6 runs (110 atoms): 344 to 837 s each on 16 vCPUs (AMD EPYC, Intel Xeon).", "melt and quench of the insulator on the channel with PET-MAD, 10 runs (229 atoms): 842 to 1,359 s each on 16 vCPUs (AMD EPYC).", "r²SCAN relaxation of the stack in our DFT code, 10 runs (229 atoms): 112 to 418 s each on 16 vCPUs (AMD EPYC, Intel Xeon)."]}